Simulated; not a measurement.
{"formula": "ZnF2", "space_group": "P4_2/mnm", "property": "the electronic and static permittivities, Born charges and optical vibrations at Γ", "method": {"name": "the dielectric response, starting from the crystal as relaxed in PBEsol", "program": "our DFT code", "run_in": "PBEsol", "as_run": ["Our DFT code calculated the response to a field and the vibrations at Γ by perturbation theory in PBEsol, for the relaxed crystal."], "by_quantity": ["birefringence: PBEsol, of the electrons alone, at long wavelengths; in size", "refractive index: PBEsol, of the electrons alone, at long wavelengths"], "in_general": "Perturbation theory gives the electronic permittivity and, except in most magnets, the Born charges. Where it can't take the ground state's functional, another stands in. Harmonic vibrations give the ions' part. Against measurements, r²SCAN's electronic permittivity was typically 5% off (HSE06's 2%), at worst 31% high or 66% low, and the top frequency 3%. Across 120 crystals, r²SCAN's static permittivity was typically 4% off below 20, and 21% above. Our DFT code gives the electrons' response and force constants. A repeat uses VASP. Our own scripts take slopes where runs give only forces or Berry phases, impose symmetry and sum rules, find the modes, and apply Gonze and Lee's formulas."}, "notes": ["Our DFT code calculated the response to a field and the vibrations at Γ by perturbation theory in PBEsol, for the relaxed crystal."], "values": {"electronic_permittivity": 2.61, "static_permittivity": 8.1, "refractive_index": 1.615, "birefringence": 0.034, "lowest_optical_vibration_at_Γ_in_cm⁻¹": 62, "highest_vibration_at_Γ_without_the_longitudinal_shift_in_cm⁻¹": 504, "highest_vibration_at_Γ_with_the_longitudinal_shift_in_cm⁻¹": 504}, "structure": {"cell": {"a": 4.718, "c": 3.128}, "sites": [["Zn", "2a", 0, 0, 0], ["F", "4f", 0.3039, 0.3039, 0]], "relaxed_in": "PBEsol", "starting_structure": "a measured one from the Crystallography Open Database"}, "notes_on_the_results": {"notes": ["Electronic permittivity ε∞, with the ions held: 2.57 in the plane of a and b and 2.68 along c, with a mean of 2.61. Well below the gap and above the vibrations, the mean gives a refractive index of 1.615, and the birefringence is 0.034, with the higher index for a field along c.", "Born charges in e, as means over directions: Zn +2.30, F −1.15 (principal values −1.55, −1.22 and −0.69).", "Static permittivity, with the ions free and the cell held: 8.77 in the plane of a and b and 6.72 along c, with a mean of 8.09. Of the 5.48 that the ions add to the mean, 3.11 comes from the vibration at 161 cm⁻¹ (kinetic energy 74% F and 26% Zn), 1.35 from that at 294 cm⁻¹ (63% F and 37% Zn) and 0.92 from that at 374 cm⁻¹ (88% F and 12% Zn). The polar vibrations' mean frequency, weighted by what each adds and taken over inverse squares, is 195 cm⁻¹.", "Optical vibrations at Γ, without the longitudinal shift, in cm⁻¹: 62, 115, 161* (×2), 238* (×2), 239, 240 (×2), 294*, 330, 353, 374* (×2), 504. Those marked * are infrared-active. The lowest one's kinetic energy is 100% F, and the highest one's 100% F. With the field that a long polar wave brings, the polar vibrations reach 489 cm⁻¹ at most, so the highest frequency is still the 504 of one that isn't polar."]}, "run_times": {"this_calculation": ["Our DFT code, PBEsol DFPT Γ-point phonons, permittivity and Born charges with their ground state (6 atoms, 128 k-points): 18 s on 4 vCPUs (AMD EPYC)."]}}